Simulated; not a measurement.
{"formula": "Ti6Ni7Ga16", "space_group": "Fm-3m", "property": "electric field gradients and quadrupole couplings", "method": {"name": "r²SCAN", "program": "our DFT code", "known_error": "In our tests on 74 crystals, 83 quadrupole couplings of various elements lay typically 10% from the measured ones, and within 25% four times in five, though small ones can be far off."}, "notes": ["The gradients are for atoms at rest. Vzz is the tensor's principal value of largest size. A coupling is the size of eQVzz/h, for the isotope's tabulated quadrupole moment Q (Stone, IAEA, INDC(NDS)-0833, 2021). A site's number counts its element's sites in the structure's order."], "caution": "Some of these results are doubtful; see the notes after them.", "structure": {"cell": {"a": 11.758}, "sites": [["Ti", "24e", 0.2938, 0, 0], ["Ni", "4a", 0, 0, 0], ["Ni", "24d", 0, 0.25, 0.25], ["Ga", "32f", 0.1231, 0.1231, 0.1231], ["Ga", "32f", 0.3496, 0.3496, 0.3496]], "relaxed_in": "r²SCAN", "starting_structure": "a calculated one from the Materials Project"}, "values": {"sites": {"Ti": {"Vzz_1e21_V_per_m2": 3.45, "asymmetry": 0.0, "isotope": "49Ti", "quadrupole_coupling_size_MHz": 20.6, "highest_NQR_line_MHz": 4.42}, "Ni1": {"Vzz_1e21_V_per_m2": 0.0}, "Ni2": {"Vzz_1e21_V_per_m2": -1.65, "asymmetry": 0.15, "isotope": "61Ni", "quadrupole_coupling_size_MHz": 6.48, "highest_NQR_line_MHz": 3.25}, "Ga1": {"Vzz_1e21_V_per_m2": 1.81, "asymmetry": 0.0, "Vzz_axis": "along ⟨111⟩ (towards a neighbouring Ni)", "isotope": "69Ga", "quadrupole_coupling_size_MHz": 7.49, "highest_NQR_line_MHz": 3.75}, "Ga2": {"Vzz_1e21_V_per_m2": 5.48, "asymmetry": 0.0, "Vzz_axis": "along ⟨111⟩", "isotope": "69Ga", "quadrupole_coupling_size_MHz": 22.7, "highest_NQR_line_MHz": 11.3}}}, "ground_state": {"method": "r²SCAN", "program": "our DFT code", "energy_above_hull_meV_per_atom": 36, "magnetic_order": "none"}, "notes_on_the_results": {"notes": ["By Löwdin's projections, Ga1's p orbital along the axis of Vzz holds 0.76 electrons, and the two across it 0.82 each on average; Ga2's p orbital along the axis of Vzz holds 0.75 electrons, and the two across it 0.86 each on average. These counts move charge from anions to cations, so they compare only between sites with like neighbours, and to about 0.03 electron. In our tests an imbalance of under 0.2 electron followed the gradient poorly.", "The gradient at Ni2 is less sure than the known error says. In our repeats of gradients over 0.3 × 10²¹ V/m² that passed our other checks, our DFT code's and VASP's sizes differed by over a quarter at 17 of 48 sites of Ni and 12 of 44 of Ir, against 4% of all others.", "At Ti and Ni2, a coarser mesh of k-points may change the gradient by up to a quarter, or by 0.04 × 10²¹ V/m² where it is small."]}, "run_times": {"this_property": ["Our DFT code, r²SCAN single point with electric field gradients (29 atoms, 7×7×7 k-mesh): 26 s on 16 vCPUs (AMD EPYC).", "Our DFT code, r²SCAN single point with electric field gradients (29 atoms, 5×5×5 k-mesh): 27 s on 4 vCPUs (AMD EPYC).", "Our DFT code, r²SCAN single point (29 atoms, 6×6×6 k-mesh): 38 s on 16 vCPUs (AMD EPYC).", "Together these used 19 vCPU-minutes."]}}